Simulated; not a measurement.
{"conductor": "CuAl2 (θ phase)", "boundary": "(101)[010] symmetric tilt boundary", "disorientation_deg": 77, "guest": "Cu in place of Al", "series": ["The resistance that guests add to the (101)[010] symmetric tilt boundary of CuAl2 (θ phase)", "The resistance that Cu adds to conductors' grain boundaries"], "method": "Landauer transmission at zero bias between two semi-infinite perfect crystals, from plane-wave PAW DFT in our DFT code, in r²SCAN, PBEsol and LAK (the meta-GGA of Lebeda, Aschebrock and Kümmel), all on one structure. The junction's potential comes from a slab of 81 atoms, with about 15 Å or more of each crystal, k-points that span 38 Å or more, a Gaussian smearing of 0.1 eV and no search for lower electronic states. Each crystal's potential comes from a bulk run of its own. The plane waves fade out smoothly around 450 eV in r²SCAN, 360 eV in PBEsol and 570 eV in LAK. The conductance per area, G, is averaged over the electrons' energies at 300 K, with the atoms at rest, and is summed over 2,518 inequivalent k-points in r²SCAN, which the program refined. With G₁ and G₂ the perfect crystals' ballistic conductances, the specific resistance is 1/G − (1/G₁ + 1/G₂)/2, a formula that takes the arriving electrons' directions to be randomised. 1 fΩ m² is 10⁻¹⁵ Ω m². Those sizes and methods are of the cell with 4.34 guests per nm². The clean boundary has the same cutoffs, in its own repeat.", "structure_found_by": "The clean boundary is flat, ordered and at 0 K. 2,770 trials on interatomic potentials, ranked by the learned potential PET-MAD, proposed its forms, at the crystal's own composition. r²SCAN relaxed the best in a periodic bicrystal, whose boundaries are about 13 Å apart, and this is the lowest that ended soundly, or the simplest that ties with it. It was then set between two perfect crystals at r²SCAN's lattice, which were held at the offset of that bicrystal's grains, and r²SCAN relaxed the 21 Å between them again, in a slab with about 7 Å or more of each. At 1.08 guests per nm², a learned potential proposed the guest's sites, r²SCAN relaxed 6 of them, and the lowest sound one was taken. Each denser cell starts from that site in a smaller repeat, with no new search, so it needn't be the lowest form at its coverage, and whether it would form wasn't calculated. Every cell was relaxed as a bicrystal with guests at one of its two boundaries, whose grains could part and slide, and then between perfect crystals as the clean one was. The guests are an ordered array, and not a random one. The dilute guest had no moment over 0.1 μB, so no cell has spin.", "tests": "On 15 ordered grain boundaries in 11 conductors, 25 Å of each crystal in the slab changed the resistance by at most 0.5%. Relaxing a region about 10 Å thicker around each of those boundaries changed its resistance by at most 2%. As a second code, SIESTA with TBtrans repeated 200 of our smaller ordered boundaries in PBEsol, on the same structures and by the same formula. Of those, 95 had a guest, and 183 were drawn at random. It gave no result on 2 more. Our DFT code's whole resistance differed from SIESTA's by a median 1.3%, and by at most 20%. In seven null tests, in which the guest was the host's own atom in a shaken supercell, the resistance came within 1.5% of the clean boundary's, and our margin for a real change is twice that. Without the refined run, what the guests add in the main method moved by a median 0.2% of the clean boundary's resistance, and by at most 3%, in 51 cells of 19 cases. A null test at copper's coherent twin was then 3.6% off, so without that run the margin is 7% at a boundary that reflects under a tenth.", "lab_check": "We found no usable measurement of what a known amount of an impurity adds to a boundary's resistance. On elemental metals' clean boundaries this method missed its lab check, as in earlier studies, since real polycrystals resisted up to several times as much.", "the_dilute_site": {"about": "In r²SCAN, PBEsol and RPBE, on r²SCAN's structures, scaled to each method's lattice, at a fixed length and at 0 K. A negative energy favours the boundary over the guest's lowest such site in the bulk. In 20 tests, twice the area moved such an energy by about 0.04 eV on average (3 to 6% of the mean size), and by 0.2 eV at most. The lab check above isn't of these energies.", "sort": "in place of Al", "distance_from_the_boundary's_plane_A": 0.0, "segregation_energy_eV": {"r²SCAN": -0.54, "PBEsol": -0.54, "RPBE": -0.48}}, "by_coverage": [{"guests_per_nm2": 1.08, "guests'_spacing_along_their_rows_and_between_those_A": [9.8, 9.5], "doubts": ["Some of these results are doubtful; see the notes after them."], "results": {"r²SCAN": {"specific_resistance_fOhm_m2": 0.645, "conductance_per_fOhm_m2": 0.5991, "perfect_crystal's_ballistic_conductance_per_fOhm_m2": 0.976, "percent_of_channels_reflected": 38.6, "program's_estimate_of_the_k_sum's_error_in_the_conductance_percent": 0.7}, "PBEsol": {"specific_resistance_fOhm_m2": 0.606, "conductance_per_fOhm_m2": 0.6272, "perfect_crystal's_ballistic_conductance_per_fOhm_m2": 1.01, "percent_of_channels_reflected": 38.0, "program's_estimate_of_the_k_sum's_error_in_the_conductance_percent": 0.6}, "LAK": {"specific_resistance_fOhm_m2": 0.659, "conductance_per_fOhm_m2": 0.587, "perfect_crystal's_ballistic_conductance_per_fOhm_m2": 0.957, "percent_of_channels_reflected": 38.7, "program's_estimate_of_the_k_sum's_error_in_the_conductance_percent": 0.7}}, "clean_boundary's_specific_resistance_fOhm_m2": {"r²SCAN": 0.669, "PBEsol": 0.637, "LAK": 0.677}, "added_resistance_fOhm_m2": {"r²SCAN": -0.024, "PBEsol": -0.032, "LAK": -0.018}, "added_as_percent_of_the_clean": {"r²SCAN": -4, "PBEsol": -5, "LAK": -3}, "agreement": "The change is within our margin of 3% in some of the methods.", "in_r²SCAN": {"guest's_neighbours_within_1.25_times_its_shortest_bonds_A": {"Cu": [2.48, 2.52, 2.54, 2.54], "Al": [2.48, 2.48, 2.5, 2.52, 2.52]}, "widening_over_the_clean_boundary_A": -0.04, "grains'_slide_from_the_start_A": 0.0, "largest_change_in_a_distance_under_3.5_A_from_the_start_A": 0.04, "guest's_Bader_charge_e": "left out, as the program doubted its basins"}, "notes_on_the_results": {"doubts": ["In r²SCAN and PBEsol and LAK this cell or the clean one lacks the second, refined self-consistent run, so their difference is less sure."]}}, {"guests_per_nm2": 4.34, "guests'_spacing_along_their_rows_and_between_those_A": [4.9, 4.7], "doubts": ["Some of these results are doubtful; see the notes after them."], "results": {"r²SCAN": {"specific_resistance_fOhm_m2": 0.602, "conductance_per_fOhm_m2": 0.6151, "perfect_crystal's_ballistic_conductance_per_fOhm_m2": 0.977, "percent_of_channels_reflected": 37.0, "program's_estimate_of_the_k_sum's_error_in_the_conductance_percent": 0.6}, "PBEsol": {"specific_resistance_fOhm_m2": 0.546, "conductance_per_fOhm_m2": 0.6517, "perfect_crystal's_ballistic_conductance_per_fOhm_m2": 1.01, "percent_of_channels_reflected": 35.6, "program's_estimate_of_the_k_sum's_error_in_the_conductance_percent": 0.6}, "LAK": {"specific_resistance_fOhm_m2": 0.627, "conductance_per_fOhm_m2": 0.5983, "perfect_crystal's_ballistic_conductance_per_fOhm_m2": 0.957, "percent_of_channels_reflected": 37.5, "program's_estimate_of_the_k_sum's_error_in_the_conductance_percent": 0.6}}, "clean_boundary's_specific_resistance_fOhm_m2": {"r²SCAN": 0.669, "PBEsol": 0.637, "LAK": 0.677}, "added_resistance_fOhm_m2": {"r²SCAN": -0.066, "PBEsol": -0.092, "LAK": -0.05}, "added_as_percent_of_the_clean": {"r²SCAN": -10, "PBEsol": -14, "LAK": -7}, "agreement": "All 3 methods with a value have it lower the resistance, by 7% to 14%.", "in_r²SCAN": {"guest's_neighbours_within_1.25_times_its_shortest_bonds_A": {"Cu": [2.42, 2.46, 2.57, 2.57], "Al": [2.44, 2.44, 2.5, 2.53, 2.53]}, "widening_over_the_clean_boundary_A": -0.09, "grains'_slide_from_the_start_A": 0.01, "largest_change_in_a_distance_under_3.5_A_from_the_start_A": 0.1, "guest's_Bader_charge_e": -1.47}, "notes_on_the_results": {"doubts": ["In r²SCAN and PBEsol and LAK this cell or the clean one lacks the second, refined self-consistent run, so their difference is less sure."]}}], "the_boundary": {"about": "In r²SCAN, for the clean boundary in the periodic bicrystal. A bond joins unlike atoms within 3.2 Å. An atom is disturbed if its neighbours lie, as a root mean square, over a tenth of the shortest bond from their places in either grain. So small an energy is sensitive to the k-points. ", "lattice_constants_A": [6.001, 6.001, 4.8], "energy_J_m2": 0.232, "excess_volume_A3_per_A2": 0.16, "repeat's_area_A2": 23.1, "the_boundary's_plane_is": "a mirror", "disturbed_atoms_per_nm2": 13.0, "net_bonds_missing_per_nm2": 0.0, "shortest_distances_A": {"bicrystal": {"Al–Al": 2.66, "Al–Cu": 2.4, "Cu–Cu": 2.41}, "bulk": {"Al–Al": 2.7, "Al–Cu": 2.56, "Cu–Cu": 2.4}}}, "structure_at_4.34_guests_per_nm2": {"guest's_place_among_the_atoms_between_counted_from_0": 16, "repeat_in_the_plane_A": [[3.0007, 3.8423, 0.0], [-3.0007, 3.8423, 0.0]], "lower_crystal": {"fills_the_heights_below_A": 2.906, "vectors_A": [[3.0007, 3.8423, 0.0], [-3.0007, 3.8423, 0.0], [0.0, 2.9978, 3.7484]], "atoms_A": [["Cu", 3.006, 5.435, 3.843], ["Cu", 3.006, 6.934, 5.717], ["Al", 6.962, 3.939, 3.503], ["Al", 2.05, 4.587, 6.057], ["Al", 3.961, 3.088, 4.183], ["Al", 5.051, 5.438, 5.377]]}, "atoms_between_A": [["Al", 0.965, 3.937, 3.496], ["Cu", 0.007, 1.593, 3.835], ["Al", -2.038, 3.093, 4.191], ["Al", -0.947, 5.434, 5.375], ["Cu", 0.019, 3.092, 5.707], ["Al", 2.069, 4.585, 6.057], ["Al", -2.018, 3.089, 7.242], ["Cu", 0.025, 4.589, 7.583], ["Al", 0.981, 2.241, 7.916], ["Al", 2.077, 4.59, 9.114], ["Cu", 0.009, 6.087, 9.462], ["Al", -0.935, 3.72, 9.788], ["Al", 0.999, 2.238, 11.039], ["Cu", -2.962, 3.769, 11.346], ["Al", 0.935, 5.29, 11.644], ["Al", -1.167, 3.763, 13.227], ["Cu", 1.32, 3.468, 13.227], ["Cu", -0.082, 1.494, 13.227], ["Al", 0.935, 5.29, 14.811], ["Cu", -2.962, 3.769, 15.109], ["Al", 1.0, 2.238, 15.415], ["Al", -0.935, 3.72, 16.667], ["Cu", 0.01, 6.087, 16.992], ["Al", 2.078, 4.591, 17.34], ["Al", 0.982, 2.241, 18.538], ["Cu", 0.026, 4.589, 18.871], ["Al", -2.017, 3.089, 19.212], ["Al", 2.07, 4.586, 20.397], ["Cu", 0.02, 3.093, 20.747], ["Al", -0.946, 5.434, 21.079], ["Al", -2.036, 3.093, 22.263], ["Cu", 0.009, 1.594, 22.619], ["Al", 0.968, 3.938, 22.959]], "upper_crystal": {"fills_the_heights_above_A": 23.548, "vectors_A": [[-3.0007, -3.8423, 0.0], [3.0007, -3.8423, 0.0], [0.0, -2.9978, 3.7484]], "atoms_A": [["Cu", 6.009, 3.092, 20.737], ["Cu", 6.009, 1.593, 22.611], ["Al", 2.053, 4.588, 20.397], ["Al", 6.965, 3.94, 22.952], ["Al", 5.053, 5.439, 21.077], ["Al", 3.964, 3.089, 22.271]]}}, "run_times": ["r²SCAN relaxation between two leads, in our DFT code (57 atoms): 10 s on one H200.", "r²SCAN relaxation of a bicrystal and its third vector, in our DFT code (168 atoms): 67 s on 32 vCPUs (AMD EPYC).", "r²SCAN relaxation of a bicrystal and its third vector, in our DFT code (168 atoms): 11 s on one H200.", "r²SCAN relaxation between two leads, in our DFT code, 2 runs (57 to 228 atoms): 32 to 169 s each on 32 vCPUs (AMD EPYC).", "r²SCAN transmission in our DFT code (324 atoms): 456 s on one H100.", "PBEsol transmission in our DFT code (324 atoms): 343 s on one H100.", "LAK transmission in our DFT code (324 atoms): 622 s on one H100.", "r²SCAN transmission in our DFT code, 2 runs (81 atoms): 743 to 820 s each on 32 vCPUs (AMD EPYC, Intel Xeon).", "PBEsol transmission in our DFT code, 2 runs (81 atoms): 1,391 to 2,052 s each on 32 vCPUs (Intel Xeon).", "LAK transmission in our DFT code, 2 runs (81 atoms): 1,143 to 1,171 s each on 32 vCPUs (AMD EPYC).", "r²SCAN relaxation of a bicrystal and its third vector, in our DFT code, 2 runs (42 atoms): 17 to 29 s each on 16 vCPUs (AMD EPYC)."]}